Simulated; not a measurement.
{"formula": "ZrBi", "space_group": "Cmcm", "property": "plasma frequency and Fermi velocity", "method": {"name": "r²SCAN", "program": "The DFT code and BoltzTraP2 26.3.1", "known_error": "In our tests on 28 metals, its plasma frequencies missed the measured ones by 13% in the median and were mostly too high, most of all in the magnets Fe and FeSn, at 1.7 and 2.6 times the measured."}, "notes": ["BoltzTraP2 interpolated the bands from 2285 irreducible k-points. The sums over the Fermi surface are at 300 K, without spin–orbit coupling. The plasma frequency is Drude's, unscreened. All electrons are taken to have one mean free path λ, which isn't calculated. Correlations that make electrons heavier are left out."], "values": {"plasma_frequency_eV": 2.13, "rms_fermi_velocity_1e5_m_per_s": 2.66, "resistivity_times_mean_free_path_1e-16_ohm_m2": 31.1, "lowest_plasma_frequency_eV": 1.88, "highest_plasma_frequency_eV": 2.4, "resistivity_times_mean_free_path_along_best_axis_1e-16_ohm_m2": 25.7, "resistivity_times_mean_free_path_along_worst_axis_1e-16_ohm_m2": 39.4}, "structure": {"cell": {"a": 3.883, "b": 10.844, "c": 14.461}, "sites": [["Zr", "4c", 0, 0.1122, 0.25], ["Zr", "8f", 0, 0.4287, 0.109], ["Bi", "4c", 0, 0.8261, 0.25], ["Bi", "8f", 0, 0.141, 0.0499]], "relaxed_in": "r²SCAN", "starting_structure": "a measured one from the Crystallography Open Database"}, "ground_state": {"method": "r²SCAN", "program": "dft", "energy_above_hull_meV_per_atom": 0, "magnetic_order": "none"}, "notes_on_the_results": {"notes": ["The plasma frequency is 2.40 eV along c, 2.09 along a and 1.88 along b, with a root mean square of 2.13.", "The resistivity times λ is 25.7 × 10⁻¹⁶ Ω m² along c, 31.1 along a and 39.4 along b, with a harmonic mean of 31.1."]}, "run_times": {"this_property": ["r²SCAN single point with band energies, 10 runs (12 atoms, 160 k-points): from 10 s (bands at 60 k-points) to 54 s (bands at 1,143 k-points) on 16 vCPUs (AMD EPYC), summing to 5.2 min.", "BoltzTraP2, band interpolation and Boltzmann transport, 5 runs (12 atoms, 8 bands): from 3 s (134 irreducible k-points) to 41 s (2,285 irreducible k-points) on 4 vCPUs (AMD EPYC), summing to 58 s.", "Together these used 87 vCPU-minutes."]}}